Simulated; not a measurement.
{"formula": "LuFe2", "space_group": "Fd-3m", "property": "relaxed structure and ground state", "method": {"name": "HSEsol", "program": "dft", "in_general": "The crystal is relaxed with density functional theory in a plane-wave PAW code, using HSEsol, a hybrid of PBEsol with a quarter of exact exchange at short range, with spin. DFT starts from a learned potential's guess (PET-MAD or PET-OMat) where that lies near the starting structure, and from the starting structure too where the guess goes far. A few collinear magnetic orders are tried wherever a moment survives, and the relaxation keeps the starting symmetry unless such an order lowers it. All this is at 0 K, for perfectly ordered crystals, without zero-point energy, spin–orbit coupling, a Hubbard U or long-range dispersion forces. Here r²SCAN relaxes each crystal first and searches its magnetic orders. HSEsol then relaxes it again on a coarser k-mesh, and its energy is corrected to the usual mesh by the change that r²SCAN shows between the two. In HSE06, where we tested it, that leaves an error of about 2 meV per atom in an insulator, and up to 20 in a metal. Where both functionals give a crystal no moments and a gap of over 0.15 eV, and r²SCAN shows that the coarser mesh displaces its structure, that is corrected in the same way.", "caveats": ["In a magnetic alloy or element, HSEsol has several states of the d orbitals, and one of lower symmetry may lie below this one. In our tests in HSE06 one did in four of eight such metals, by 0.04 to 0.21 eV per atom. Opposed spins can themselves lower the symmetry and reach such a state, so the difference between the two orders may be off by as much.", "HSEsol keeps HSE06's screening length, which HSE06's authors chose partly by its agreement with 13 solids' measured band gaps."]}, "notes": ["In a magnetic alloy or element, HSEsol has several states of the d orbitals, and one of lower symmetry may lie below this one. In our tests in HSE06 one did in four of eight such metals, by 0.04 to 0.21 eV per atom. Opposed spins can themselves lower the symmetry and reach such a state, so the difference between the two orders may be off by as much.", "HSEsol began from r²SCAN's result, and ran on a coarser k-mesh. Its energy is corrected to the usual mesh by the change that r²SCAN shows between the two, which in a metal leaves it uncertain by 5 to 20 meV per atom."], "structure": {"origin_choice": 2, "cell": {"a": 7.325}, "sites": [["Lu", "8a", 0.125, 0.125, 0.125], ["Fe", "16d", 0.5, 0.5, 0.5]], "relaxed_in": "HSEsol", "starting_structure": "a calculated one from the Materials Project", "before_relaxation": {"space_group": "Fd-3m", "origin_choice": 2, "cell": {"a": 7.204}, "sites": [["Lu", "8a", 0.125, 0.125, 0.125], ["Fe", "16d", 0.5, 0.5, 0.5]]}}, "values": {"volume_Å3_per_atom": 16.37, "density_g_per_cm3": 9.69, "formation_energy_eV_per_atom": 0.056, "band_gap_eV": 0.0, "magnetic_order": "ferrimagnetic", "net_spin_moment_μB_per_formula_unit": 4.23, "largest_atomic_spin_moment_μB": 2.92}, "notes_on_the_results": {"notes": ["Relaxed LuFe₂: space group Fd-3m, 6 atoms in the primitive cell, 16.37 Å³ per atom, 9.69 g/cm³", "Neighbours: Lu has 12 Fe at 3.04 Å and 4 Lu at 3.17 Å. Fe has 6 Fe at 2.59 Å and 6 Lu at 3.04 Å [icosahedron].", "Formation energy: 0.056 eV per atom, from hcp Lu (space group P6_3/mmc, ferromagnetic in the lowest state that our search found in HSEsol, unlike the real metal) and ferromagnetic bcc Fe (space group Im-3m).", "Magnetism: ferrimagnetic, with a net moment of 4.23 μB per formula unit (μ₀M = 1.002 T). The moments within atomic spheres, whose radii are about 0.4 of each atom's shortest bond and so grow with it, are Lu −0.55, Fe 2.92 μB. r²SCAN searched the magnetic orders from seven collinear starts, and its best whose large Fe spins aren't parallel was then relaxed in HSEsol too. In HSEsol that lies 61 meV per Fe above the ferrimagnet that is given here, give or take 30 on these k-meshes. In r²SCAN itself, the best order with opposed spins lies 82 meV per Fe above parallel spins.", "r²SCAN had relaxed the crystal to 15.64 Å³ per atom.", "Band gap (HSEsol): none, so it is a metal."]}, "run_times": {"this_calculation": ["r²SCAN single point, 2 runs (6 atoms, spin-polarised): 6 s (7×7×7 k-mesh, light settings) and 14 s (5×5×5 k-mesh) on 4 vCPUs (AMD EPYC).", "r²SCAN relaxation (6 atoms, 432 k-points, spin-polarised, 7 steps): 13 s on 4 vCPUs (AMD EPYC).", "r²SCAN relaxation, 2 runs (12 atoms, spin-polarised): 31 s (242 k-points, 7 steps) and 36 s (192 k-points, 6 steps) on 16 vCPUs (AMD EPYC).", "r²SCAN single point, 12 runs: from 3 s (6 atoms, 7×7×7 k-mesh, light settings) to 23 s (12 atoms, 256 k-points, spin-polarised, light settings) on 4 vCPUs (AMD EPYC), summing to 2.0 min.", "r²SCAN single point, 2 runs (12 atoms, 500 k-points, spin-polarised): 12 to 17 s each on 16 vCPUs (AMD EPYC).", "HSEsol single point, 4 runs (spin-polarised): from 32 s (6 atoms, 128 k-points) to 7.4 min (12 atoms, 64 k-points) on 16 vCPUs (AMD EPYC), summing to 14 min.", "HSEsol relaxation, 2 runs (spin-polarised): 2.6 min (6 atoms, 128 k-points, 5 steps) and 12 min (12 atoms, 64 k-points, 6 steps) on 16 vCPUs (AMD EPYC).", "Together these used 8.2 vCPU-hours."]}}